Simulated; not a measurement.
{"formula": "Ag2HgGeSe3S", "space_group": "Cm", "property": "dielectric response", "method": {"name": "r²SCAN perturbation theory for the field, and r²SCAN+rVV10 finite displacements for the vibrations, at 0 K", "program": "dft", "known_error": "In our tests against measurements, in r²SCAN, electronic permittivities were typically 5% off (81 crystals)."}, "notes": ["The remaining notes are on the crystal's structure and ground state.", "The ground state's two gaps alone don't show whether spin–orbit coupling has inverted the bands.", "r²SCAN+rVV10 puts Cu's and Ag's filled d levels too high, so such a compound's gap is typically 0.6 to 1.1 eV too narrow, and can close."], "caution": "Some of these results are doubtful; see the notes after them.", "values": {"static_permittivity": null, "electronic_permittivity": null, "ionic_permittivity": null, "refractive_index": null, "principal_refractive_indices": null, "birefringence": null, "reflectance_below_the_gap": null, "electronic_polarisability_Å3_per_formula_unit": null, "static_permittivity_tensor": null, "electronic_permittivity_tensor": null, "born_charges_e": null, "infrared_active_frequencies_cm-1": null, "permittivity_that_each_adds": null, "other_optical_frequencies_cm-1": null, "highest_polar_longitudinal_frequency_cm-1": null}, "structure": {"cell": {"a": 8.22, "b": 8.215, "c": 7.163, "beta": 124.36}, "sites": [["Ag", "4b", 0, 0.2247, 0], ["Hg", "2a", 0.5639, 0, 0.4905], ["Ge", "2a", 1.0341, 0, 0.4805], ["Se", "2a", 0.6824, 0, 0.2178], ["Se", "4b", 0.1245, 0.2282, 0.7252], ["S", "2a", 0.1595, 0, 0.276]], "relaxed_in": "r²SCAN+rVV10", "starting_structure": "a calculated one from the Open Quantum Materials Database"}, "ground_state": {"method": "r²SCAN+rVV10", "program": "dft", "energy_above_hull_meV_per_atom": 23, "magnetic_order": "none"}, "notes_on_the_results": {"notes": ["The numbers that follow are only as calculated, and are too unsure to count as results. In r²SCAN+rVV10 the least direct gap is only 0.30 eV, which is too small for us to rely on the response to a field. The response to a field didn't converge with the k-points. The DFT code puts the error of ε∞ at 1.3.", "Electronic permittivity ε∞, with the ions held: 10.91 along b, and from 9.00 to 9.52 in the plane of a and c, with a mean of 9.81. Well below the gap and above the vibrations, the mean gives a refractive index of 3.132, and the birefringence is 0.303.", "Born charges in e, as means over directions: Ag +1.17, Hg +2.80 (principal values +1.92, +3.03 and +3.44), Ge +2.85 (principal values +2.46, +3.03 and +3.06), Se1 −1.88 (principal values −2.63, −1.85 and −1.17), Se2 −1.94 (principal values −3.18, −1.54 and −1.09), S −2.22 (principal values −3.55, −1.68 and −1.44).", "Static permittivity, with the ions free and the cell held: 21.2 along b, and from 12.3 to 16.0 in the plane of a and c, with a mean of 16.5. Of the 6.69 that the ions add to the mean permittivity, 1.08 comes from the vibration at 9 cm⁻¹ (kinetic energy 50% Ag, 32% Hg and 16% Se), 0.81 from that at 27 cm⁻¹ (54% Hg, 30% Ag and 14% Se) and 0.80 from that at 103 cm⁻¹ (36% Se, 26% Ag, 25% Hg and 12% Ge). The polar vibrations' mean frequency, weighted by what each adds and taken over inverse squares, is 21 cm⁻¹.", "Optical vibrations at Γ, without the longitudinal shift, run from 9 to 366 cm⁻¹, and number 21. The lowest optical vibration's kinetic energy is 50% Ag, 32% Hg and 16% Se, and the highest one's 69% S and 30% Ge. With the field that a long polar wave brings, the highest frequency in any direction is 383 cm⁻¹.", "The lowest frequency is too near zero to tell whether the crystal would distort, since for such a vibration a real one under 20 cm⁻¹ can't be told from an imaginary one.", "Spin–orbit coupling may invert the bands, and these values, which leave it out, could then be far off.", "The remaining notes are on the crystal's structure and ground state.", "The crystal's relaxation moved far from the starting structure."]}, "run_times": {"this_property": ["r²SCAN+rVV10 finite-difference Γ-point phonons with their ground state, 2 runs (8 atoms): 4.5 min (200 k-points) and 22 min (800 k-points) on 16 vCPUs.", "r²SCAN DFPT permittivity and Born charges with their ground state, 2 runs (8 atoms): 15 min (200 k-points, 1,280-point k-mesh for the field's response in a reduced basis) and 19 min (800 k-points, 2,352-point k-mesh for the field's response in a reduced basis) on 16 vCPUs.", "Together these used 16 vCPU-hours."]}}